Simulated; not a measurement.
{"formula": "La5Sn3N", "space_group": "C2/m", "property": "band gap", "method": {"name": "HSE06, without phonons or spin–orbit coupling, but for the values that name the coupling", "program": "dft", "known_error": "In our tests HSE06 closed several narrow gaps, of up to 0.3 eV, and an optical one of 0.75 eV. A zero can also be false where the real crystal has a lower symmetry."}, "notes": ["The calculation keeps the crystal's symmetry, so it could miss a gap that needs orbitals or charges to order, or atoms to pair."], "structure": {"cell": {"a": 9.441, "b": 16.335, "c": 6.93, "beta": 89.68}, "sites": [["La", "4g", 0, 0.3233, 0], ["La", "4h", 0, 0.3435, 0.5], ["La", "4i", 0.2137, 0, 0.238], ["La", "8j", 0.1076, 0.1073, 0.7438], ["Sn", "4i", 0.4059, 0, 0.7743], ["Sn", "8j", 0.2026, 0.2026, 0.2623], ["N", "2a", 0, 0, 0], ["N", "2c", 0, 0, 0.5]], "relaxed_in": "r²SCAN", "starting_structure": "a guess, made by putting other elements into another crystal's structure, and relaxing or resizing it with learned potentials"}, "values": {"band_gap_eV": 0.0, "band_gap_with_spin_orbit_eV": 0.0}, "ground_state": {"method": "r²SCAN", "program": "dft", "energy_above_hull_meV_per_atom": 7, "band_gap_eV": 0.0, "band_gap_with_spin_orbit_eV": 0.0, "magnetic_order": "none"}, "notes_on_the_results": {"notes": ["The valence and conduction bands overlap, by at least 0.09 eV.", "When HSE06 is made self-consistent with spin–orbit coupling, any gap is still under 0.05 eV."]}, "run_times": {"this_property": ["HSE06 single point with band energies (18 atoms, 36 k-points, bands at 10 k-points): 92 s on 32 vCPUs (Intel Xeon).", "HSE06+SOC single point with band energies (18 atoms, 36 k-points, bands at 3 k-points): 17 min on 16 vCPUs (Intel Xeon).", "Together these used 5.4 vCPU-hours."]}}